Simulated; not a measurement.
{"formula": "CaAlSiN3", "space_group": "Cc", "property": "an insulator's quasiparticle gap, with spin–orbit coupling", "method": {"name": "G₀W₀ with spin–orbit coupling, starting from the crystal as relaxed in r²SCAN", "program": "dft", "run_in": "G₀W₀ from r²SCAN", "as_run": ["G₀W₀ from r²SCAN, by the DFT code, on the structure that r²SCAN relaxed in the DFT code, with the screening's full dependence on frequency and without phonons."], "in_general": "One step of many-body perturbation theory corrects the band edges, usually r²SCAN's. With elements beyond Ni, each then moves as spin–orbit coupling moves it in r²SCAN. Excitons and phonons are left out. On 23 heavy-atom crystals it missed measured gaps by 0.2 eV on average and 0.9 at worst, mostly too wide. Beyond those, CsF's was 0.8 too narrow. Copper's filled d levels make gaps about 1 eV too narrow, probably partly because our basis is incomplete. The DFT code calculates the quasiparticle levels, and r²SCAN's with and without the coupling. Our own scripts extrapolate the first in plane waves and k-points, interpolate them onto the crystal's denser bands, and add the coupling's effect.", "caveats": ["Those differ slightly, which adds to the error of any difference between the runs, and can by itself fail a check.", "No parameter was fitted to measurement, but r²SCAN is G₀W₀'s usual start here because it came nearest to measured gaps in tests, which may have included this crystal.", "Al and Si are usually mixed on one site. Here they are ordered, in Cc."]}, "notes": ["G₀W₀ from r²SCAN, by the DFT code, on the structure that r²SCAN relaxed in the DFT code, with the screening's full dependence on frequency and without phonons."], "caution": "Some of these results are doubtful; see the notes after them.", "values": {"band_gap_by_G₀W₀_in_eV": 5.63, "least_direct_gap_by_G₀W₀_in_eV": 5.66, "excess_of_the_least_direct_gap_over_the_band_gap_by_G₀W₀_in_eV": 0.04}, "structure": {"cell": {"a": 9.85, "b": 5.648, "c": 5.041, "beta": 90.12}, "sites": [["Ca", "4a", 0, 0.1874, 0], ["Al", "4a", 0.1765, 0.3407, 0.4675], ["Si", "4a", 0.3278, 0.1569, 0.9725], ["N", "4a", -0.0051, 0.2535, 0.5072], ["N", "4a", 0.2164, 0.3604, 0.1046], ["N", "4a", 0.2921, 0.1157, 0.6307]], "relaxed_in": "r²SCAN", "starting_structure": "a guess, made by putting its elements into the structure of NaSi2N3 from the Materials Project"}, "notes_on_the_results": {"notes": ["Band gap by G₀W₀: 5.63 eV, indirect, from a point near k = (0, 0, 0.17) to Γ. At their nearest, the two edges' k-points lie 0.21 Å⁻¹ apart. The least direct gap is 5.66 eV, at Γ. Here k is in the reciprocal axes of the conventional cell. No atom is heavy enough for spin–orbit coupling to matter, so it wasn't calculated.", "In r²SCAN, G₀W₀'s two edge states lie 3.82 eV apart. With bare exact exchange in place of r²SCAN's exchange and correlation they would lie 12.6 eV apart, so screening takes back 7.0 eV. The quasiparticles' weights Z are 0.79 at the top and 0.83 at the bottom.", "Convergence: 48 k-points, with the screening and the empty bands cut off at 100 eV, give an unconverged 5.30 eV. Extrapolating the mesh, from 32 and 48 points, changes that by 0.00 eV. Extrapolating the basis, by runs with harder PAW files and cutoffs of up to 260 eV on a coarser mesh, and by a remainder that is fitted to higher cutoffs in small cells, changes it by +0.33 eV. An edge lies between the mesh's points, where the correction is interpolated. The numerical error is about ±0.07 eV, mostly from the basis."], "on_the_method": {"caveats": ["An edge lies between the mesh's points, where the correction is interpolated. The numerical error is about ±0.07 eV, mostly from the basis."], "uncertainty_of_the_calculation": {"band gap": "0.07 eV"}}}, "run_times": {"this_calculation": ["G₀W₀@r²SCAN quasiparticle energies with their ground state, 3 runs (12 atoms, 350 bands, 100 eV screening cutoff): from 11 s (6 k-points) to 62 s (48 k-points) on 4 vCPUs (AMD EPYC), summing to 1.7 min.", "G₀W₀@r²SCAN quasiparticle energies with their ground state, 2 runs (12 atoms, 6 k-points): 68 s (383 bands, 105 eV screening cutoff) and 2.4 min (715 bands, 165 eV screening cutoff) on 4 vCPUs (AMD EPYC).", "G₀W₀@r²SCAN quasiparticle energies with their ground state (12 atoms, 6 k-points, 1,375 bands, 260 eV screening cutoff): 4.0 min on 16 vCPUs (AMD EPYC).", "r²SCAN single point with band energies (12 atoms, 72 k-points, bands at 19 k-points): 7 s on 4 vCPUs (AMD EPYC).", "Together these used 86 vCPU-minutes."]}}